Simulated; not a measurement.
{"formula": "La2Cu3ZnGa4", "space_group": "P-4m2", "property": "orbital make-up of the electronic states", "method": {"name": "r²SCAN, with Löwdin's projections of the states", "program": "our DFT code", "known_error": "In our tests on 61 crystals, our DFT code and VASP agreed within 0.05 eV on a centre and 1 point on a share nine times in ten, but another choice of orbitals often changes a share by 10 to 60% of itself, and typically moves a centre by 0.1 eV, or by 0.3 for an early metal's d and 0.7 for a metal's p."}, "notes": ["Our DFT code projects the states on free atoms' orbitals, made orthogonal by Löwdin's method, and our own script averages over energy, so counts and shares are approximate.", "A shell's centre is the mean energy of the middle 80% of its filled states, over all its element's atoms, and its marks are the means around their 10% and 90% points. Its count includes its share of the bonds, so a formally empty shell has one too.", "In our tests against measurement (in arXiv:1505.05245 and arXiv:2007.11150), r²SCAN put the d states of Zn and Cd 1.6 to 3.2 eV too high.", "Energies are from the Fermi level, and states are counted down to −12 eV, or −17 for La 5d, Zn 3d, Ga 4s and Ga 4p. A shell may have gaps between its marks, so its centre is a mean and needn't be a level. Weight in a distant band can pull a mark far out, and the centre too.", "Densities of states are of both spins, and are converged to about 5%, except beside narrow peaks and in dips. Those at the Fermi level are averaged over about 0.1 eV, so beside a steep edge they take in its tail.", "The rest of the states lies in shells that aren't named, such as most elements' outer s, or in no orbital, as between the atoms. Most metals' empty p shells aren't projected on, so their neighbours' counts and shares take in part of that weight.", "The d shell of La is wide enough to take in part of the neighbours' states, so its weight in the filled states and at the Fermi level can be too high.", "The f shell of La is empty in the free atom, so its count is mixed in from other states, and its weight in the filled states and at the Fermi level depends much on the projection."], "values": {"filled_shells": {"La 5d": {"electrons_per_atom": 2.3, "centre_eV": -2.26, "lower_mark_eV": -6.8, "upper_mark_eV": -0.2}, "La 4f": {"electrons_per_atom": 0.2, "centre_eV": -1.65, "lower_mark_eV": -4.6, "upper_mark_eV": -0.2}, "Cu 3d": {"electrons_per_atom": 9.7, "centre_eV": -3.21, "lower_mark_eV": -3.9, "upper_mark_eV": -2.4}, "Zn 3d": {"electrons_per_atom": 9.9, "centre_eV": -7.38, "lower_mark_eV": -7.7, "upper_mark_eV": -6.9}, "Ga 4s": {"electrons_per_atom": 1.3, "centre_eV": -6.28, "lower_mark_eV": -8.6, "upper_mark_eV": -1.9}, "Ga 4p": {"electrons_per_atom": 2.5, "centre_eV": -2.47, "lower_mark_eV": -6.8, "upper_mark_eV": -0.4}}, "states_at_the_fermi_level_per_eV_per_atom": 0.49, "mean_states_per_eV_per_atom_in_ranges_from_the_fermi_level": {"−1.5 to 0 eV": 0.57, "−0.3 to 0 eV": 0.54, "0 to 0.3 eV": 0.43, "0 to 1.5 eV": 0.32}, "shares_at_the_fermi_level_percent": {"La 5d": 38, "Ga 4p": 38, "Cu 3d": 9, "La 4f": 3, "Ga 4s": 3, "the rest": 8}, "states_at_the_fermi_level_per_eV_per_atom_of_its_element": {"La 5d": 0.95, "La 4f": 0.084, "Cu 3d": 0.14, "Zn 3d": 0.015, "Ga 4s": 0.039, "Ga 4p": 0.47}}, "structure": {"cell": {"a": 4.264, "c": 10.222}, "sites": [["La", "2g", 0, 0.5, 0.25], ["Cu", "1a", 0, 0, 0], ["Cu", "2g", 0, 0.5, 0.6265], ["Zn", "1b", 0.5, 0.5, 0], ["Ga", "1c", 0.5, 0.5, 0.5], ["Ga", "1d", 0, 0, 0.5], ["Ga", "2g", 0, 0.5, 0.8667]], "relaxed_in": "r²SCAN", "starting_structure": "a calculated one from the Alexandria database"}, "ground_state": {"method": "r²SCAN", "program": "our DFT code", "energy_above_hull_meV_per_atom": 13, "magnetic_order": "none"}, "notes_on_the_results": {"notes": ["Within 1.5 eV of the Fermi level the density of states, per eV and atom and averaged over about 0.1 eV, is highest (0.71) at −0.60 eV. Within 1.5 eV of the Fermi level it is lowest (0.21) at the upper end of that range."]}, "run_times": {"this_property": ["Our DFT code, r²SCAN single point with density of states (10 atoms, 256 k-points, 1,792-point k-mesh for the density of states): 41 s on 16 vCPUs (AMD EPYC)."]}}